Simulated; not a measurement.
{"formula": "C8H5BrN2S", "space_group": "P-1", "property": "spin–orbit splittings at the band edges", "method": {"name": "r²SCAN with spin–orbit coupling", "program": "dft", "known_error": "In our tests on 11 semiconductors with no atom heavier than tellurium, r²SCAN's split-off energies were typically 5% under the measured ones (in Carrier and Wei, arXiv:cond-mat/0403409), while its gaps are usually too narrow, and its spin splittings have had only one test against measurement (Sakano et al., arXiv:1205.3005)."}, "notes": ["The bands, and so the gap, were made self-consistent with spin–orbit coupling, with no atom moved.", "The crystal has an inversion, which with time reversal keeps every level twofold, so no band's spins are split.", "Coordinates of k are in the reciprocal axes of the conventional cell.", "The remaining notes are on the crystal's structure and ground state.", "In a crystal of molecules, the gap in r²SCAN+rVV10 was typically 35 to 45% narrower than by G₀W₀ in our tests."], "values": {"r²SCAN_gap_without_the_coupling_eV": 2.61, "r²SCAN_gap_with_the_coupling_eV": 2.61, "valence_top_at": "zone-boundary point k = (0.5, 0, 0.5)", "conduction_bottom_at": "near k = (0.5, 0.04, 0.08)", "valence_spin_splitting_meV": 0, "valence_spin_splitting_coefficient_α_eV_Å": 0, "conduction_spin_splitting_meV": 0, "conduction_spin_splitting_coefficient_α_eV_Å": 0}, "structure": {"cell": {"a": 5.752, "b": 7.117, "c": 9.875, "alpha": 84.89, "beta": 87.77, "gamma": 78.85}, "sites": [["C", "2i", 0.0002, 0.2657, 0.4571], ["C", "2i", 0.0047, 0.8586, 0.1653], ["C", "2i", 0.0206, 0.6571, 0.7647], ["C", "2i", 0.075, 0.7539, 0.4008], ["C", "2i", 0.079, 0.1543, 0.7012], ["C", "2i", 0.2163, 0.264, 0.2413], ["C", "2i", 0.3086, 0.6809, 0.3614], ["C", "2i", 0.3747, 0.7011, 0.2255], ["H", "2i", 0.112, 0.6004, 0.8577], ["H", "2i", 0.1136, 0.07, 0.9146], ["H", "2i", 0.2622, 0.092, 0.6782], ["H", "2i", 0.4369, 0.6096, 0.4352], ["H", "2i", 0.4445, 0.3561, 0.8061], ["N", "2i", 0.1397, 0.6564, 0.6433], ["N", "2i", 0.2277, 0.7873, 0.1274], ["S", "2i", 0.2928, 0.188, 0.4056], ["Br", "2i", 0.4427, 0.2362, 0.1]], "relaxed_in": "r²SCAN+rVV10", "starting_structure": "a measured one from the Crystallography Open Database"}, "ground_state": {"method": "r²SCAN+rVV10", "program": "dft", "energy_above_hull_meV_per_atom": 333, "magnetic_order": "none"}, "notes_on_the_results": {"notes": ["Without the coupling, neither edge is a threefold level that lies clear of the other bands, so no split-off energy is given.", "The remaining notes are on the crystal's structure and ground state.", "Its volume ends 6% smaller than in the measured structure from which it began. The calculation leaves out thermal and zero-point expansion."]}, "run_times": {"this_property": ["r²SCAN single point, 2 runs (34 atoms): 6 s (24 k-points) and 10 s (112 k-points) on 16 vCPUs (AMD EPYC).", "r²SCAN single point with band energies, 3 runs (34 atoms, 24 k-points): from 7 s (bands at 45 k-points) to 13 s (bands at 115 k-points) on 16 vCPUs (AMD EPYC), summing to 29 s.", "r²SCAN+SOC single point with band energies (34 atoms, 24 k-points, with a search for the band edges over many further k-points): 16 s on 16 vCPUs (AMD EPYC).", "Together these used 16 vCPU-minutes."]}}